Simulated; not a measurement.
{"formula": "LaPdIrO6", "space_group": "P-31c", "property": "orbital make-up of the electronic states", "method": {"name": "r²SCAN, with Löwdin's projections of the states", "program": "our DFT code", "known_error": "In our tests on 61 crystals, our DFT code and VASP agreed within 0.05 eV on a centre and 1 point on a share nine times in ten, but another choice of orbitals often changes a share by 10 to 60% of itself, and typically moves a centre by 0.1 eV, or by 0.3 for an early metal's d and 0.7 for a metal's p."}, "notes": ["Our DFT code projects the states on free atoms' orbitals, made orthogonal by Löwdin's method, and our own script averages over energy, so counts and shares are approximate.", "A shell's centre is the mean energy of the middle 80% of its filled states, over all its element's atoms, and its marks are the means around their 10% and 90% points. Its count includes its share of the bonds, so a formally empty shell has one too.", "What a shell has below the lowest energy that is counted, as in the 2s bands of N, O and F, is left out, so its count can be short.", "Energies are from the valence-band top, and states are counted down to −12 eV. A shell may have gaps between its marks, so its centre is a mean and needn't be a level. Weight in a distant band can pull a mark far out, and the centre too.", "The shares of the highest filled and the lowest empty state are means over any states that are degenerate with them. Those within 0.3 eV can differ, since a flatter band nearby can outweigh that state.", "The rest of the states lies in shells that aren't named, such as most elements' outer s, or in no orbital, as between the atoms. Most metals' empty p shells aren't projected on, so their neighbours' counts and shares take in part of that weight.", "The d shell of La is wide enough to take in part of the neighbours' states, so its weight in the filled states can be too high.", "The f shell of La is empty in the free atom, so its count is mixed in from other states, and its weight in the filled states depends much on the projection.", "These states are calculated without spin–orbit coupling, which would split Ir 5d, and could mix or swap the make-up of the band edges.", "The remaining notes are on the crystal's structure and ground state.", "The ground state's two gaps alone don't show whether spin–orbit coupling has inverted the bands.", "With spin–orbit coupling a gap in r²SCAN is usually too narrow, unless the bands are inverted, so it needn't be nearer the real one than the gap without.", "The magnetic orders were compared without spin–orbit coupling, which is strong on Ir, and can change which is lowest.", "r²SCAN can choose the wrong magnetic order, or give one to a crystal that really has none."], "caution": "The crystal's structure or ground state is in some doubt; see the notes after the results.", "values": {"filled_shells": {"La 5d": {"electrons_per_atom": 1.0, "centre_eV": -4.16, "lower_mark_eV": -6.9, "upper_mark_eV": -1.2}, "La 4f": {"electrons_per_atom": 0.2, "centre_eV": -2.93, "lower_mark_eV": -5.9, "upper_mark_eV": -0.6}, "Pd 4d": {"electrons_per_atom": 7.9, "centre_eV": -4.42, "lower_mark_eV": -7.0, "upper_mark_eV": -1.5}, "Ir 5d": {"electrons_per_atom": 6.3, "centre_eV": -4.45, "lower_mark_eV": -7.1, "upper_mark_eV": -0.4}, "O 2p": {"electrons_per_atom": 4.8, "centre_eV": -3.89, "lower_mark_eV": -6.8, "upper_mark_eV": -1.4}}, "shares_within_0.3_eV_of_the_valence_band_top_percent": {"Ir 5d": 45, "O 2p": 43, "Pd 4d": 6, "La 5d": 2, "La 4f": 1, "the rest": 3}, "shares_within_0.3_eV_of_the_conduction_band_bottom_percent": {"Ir 5d": 48, "O 2p": 41, "Pd 4d": 5, "La 5d": 2, "La 4f": 1, "the rest": 3}, "shares_of_the_highest_filled_state_percent": {"O 2p": 46, "Ir 5d": 43, "Pd 4d": 6, "La 5d": 1, "La 4f": 1, "the rest": 2}, "shares_of_the_lowest_empty_state_percent": {"Ir 5d": 51, "O 2p": 39, "Pd 4d": 4, "La 5d": 3, "La 4f": 1, "the rest": 1}}, "structure": {"cell": {"a": 5.227, "c": 10.296}, "sites": [["La", "2b", 0, 0, 0], ["Pd", "2c", "1/3", "2/3", 0.25], ["Ir", "2d", "2/3", "1/3", 0.25], ["O", "12i", 0.006, 0.3711, 0.6451]], "relaxed_in": "r²SCAN", "starting_structure": "a calculated one from the Alexandria database"}, "ground_state": {"method": "r²SCAN", "program": "our DFT code", "energy_above_hull_meV_per_atom": 19, "magnetic_order": "antiferromagnetic"}, "notes_on_the_results": {"notes": ["The remaining notes are on the crystal's structure and ground state.", "Without a U, the gap in r²SCAN of a compound with moments on an open d shell can be several times too narrow."]}, "run_times": {"this_property": ["Our DFT code, r²SCAN single point with density of states (18 atoms, 147 k-points, 864-point k-mesh for the density of states, spin-polarised): 72 s on 16 vCPUs (AMD EPYC)."]}}